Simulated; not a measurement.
{"material": "amorphous Zr₀.₈Ta₀.₂O₂.₁ on Si", "family": "amorphous insulators on silicon, germanium and other cubic channels", "design": {"channel": "Si", "host": "Zr", "guest": "Ta", "share": 0.2, "nitrogen": 0}, "what": "one periodic stack of amorphous Zr₀.₈Ta₀.₂O₂.₁ and Si(001), with two interfaces", "formula": "Ta8Zr32O100Si88", "method": "A stack is periodic, with two abrupt interfaces on Si(001), and has no native oxide, interlayer, hydrogen or fixed charge. The insulator has just enough extra anions to take the electrons of the faces' cut bonds. The insulator was melted and quenched between the faces by the learned potential PET-MAD, with every mass set to 25 u, under restraints that keep the channel whole, its back bonds free of anions, the anions apart and the film unpolarised. Then r²SCAN relaxed it for up to about eight steps at one k-point, with the channel's inner planes held, and lined up the two sides by the potentials at their atoms. The insulator's edges are medians over 6 cells of the glass alone, which PET-MAD quenched and r²SCAN relaxed. They are from PBE0 with 1/ε∞ of exact exchange, in one snapshot of PET-MAD's zero-point and 300 K vibrations. The channel's edges are HSE06's at r²SCAN's lattice, with the valence edge raised as spin–orbit coupling raises r²SCAN's. The code is our DFT code, but for the channel's lattice and spin–orbit shift and the glass's ε∞, which are VASP's.", "check_against_measurements": {"summary": "This method failed its check, against internal photoemission from one group on 12 channels and photoemission from seven groups on silicon. Between channels, a change in the insulator's conduction edge over the channel's valence edge was 0.68 eV off (root mean square), where 0.5 was allowed and predicting no change gives 0.70. A change of insulator was 0.69 eV off for electrons, against 0.64, and 0.87 for holes, against 0.92. Without silica, both were about twice as far off as predicting no change. Against internal photoemission, the conduction edges of insulators other than silica lay 0.5 eV too low on silicon, on average, and 0.5 eV too high on germanium. Barriers for holes were 0.7 eV too high on average, and Al₂O₃'s and HfO₂'s on silicon 0.9 to 2.3 eV too high. Nine of the alloy channels weren't compared, SiGe among them. The channel's gap, which the barrier for electrons subtracts, is unchecked, as are the density, the permittivity and the bonds.", "properties": {}}, "caveats": ["The potential feels no long-range field, and it sets where the ions near the interface end up, and so the interface's dipole. Melting eight pairs again in r²SCAN moved their mean barriers by up to 0.7 eV, and the standard errors leave that out.", "A stack has a gap if r²SCAN gives it over 0.3 eV at its one k-point. The others are averaged in, and the mean is unsound if they are the majority.", "By our own rule, a cell is partly crystallised if its cations' strongest Bragg peak is over half a perfect crystal's. Glassy ones have 0.15 to 0.4 of it, and some lie between.", "The hybrid's gaps of these glasses can miss those of real films by about 2 eV either way. Silica's is 9.9 eV against a measured 8.9 (Afanas'ev and Stesmans, 2000)."], "why_null": "On silicon, melts by this potential put the conduction edges of Al₂O₃, AlN and ZrO₂ 0.9 to 1.7 eV below those from internal photoemission, so such melts' barriers are left null where the cations are mostly Al or mostly Zr.", "against_photoemission": "This very pair wasn't compared. In the check's ZrO₂ on Si, the insulator's conduction edge over the channel's valence edge is 0.57 eV below the median of 3 series of measurements (whose values span 1.0 eV), and the barrier for holes is 0.30 eV above the median of 3 series of measurements (whose values span 0.6 eV). This design may miss by another amount.", "this_stack": {"electron_barrier_ev": null, "hole_barrier_ev": null, "r2scan_gap_at_one_k_point_ev": 1.174}, "mean_of_all_stacks": {"electron_barrier_ev": null, "hole_barrier_ev": null, "percent_with_a_gap": 100.0}, "partly_crystallised": false, "strongest_bragg_peak_of_the_cations": 0.263, "mean_atom_of_the_channel_faces": {"bonds_to_insulator_anions": 2.0, "bonds_to_insulator_cations": 0.0, "bonds_along_the_face": 0.0, "share_with_under_four_bonds": 0.0}, "largest_force_left_ev_angstrom": 0.063, "quench_ps": 14.1, "structure_from_learned_potential": {"lattice_angstrom": [[10.88, 0.0, 0.0], [0.0, 10.88, 0.0], [0.0, 0.0, 32.83]], "sites_fractional": [["Si", 0.007, 0.0226, 0.4173], ["Si", 0.2276, 0.2156, 0.4184], ["Si", 0.9694, 0.476, 0.4127], ["Si", 0.2582, 0.7721, 0.4159], ["Si", 0.4672, 0.9733, 0.4117], ["Si", 0.7684, 0.2696, 0.4087], ["Si", 0.5265, 0.518, 0.4165], ["Si", 0.7242, 0.7335, 0.4164], ["Si", 0.1263, 0.3701, 0.3769], ["Si", 0.3664, 0.1216, 0.3726], ["Si", 0.1156, 0.8773, 0.375], ["Si", 0.3713, 0.6222, 0.3775], ["Si", 0.622, 0.3785, 0.3715], ["Si", 0.8774, 0.1255, 0.3701], ["Si", 0.6202, 0.8722, 0.372], ["Si", 0.8688, 0.6268, 0.3738], ["Si", 0.0047, 0.2522, 0.3311], ["Si", 0.244, 0.9962, 0.3313], ["Si", 0.997, 0.7495, 0.3326], ["Si", 0.2493, 0.4976, 0.3341], ["Si", 0.4964, 0.2482, 0.3323], ["Si", 0.7484, 0.9981, 0.3313], ["Si", 0.4941, 0.7444, 0.332], ["Si", 0.7489, 0.5014, 0.3306], ["Si", 0.125, 0.125, 0.29], ["Si", 0.375, 0.375, 0.29], ["Si", 0.125, 0.625, 0.29], ["Si", 0.375, 0.875, 0.29], ["Si", 0.625, 0.125, 0.29], ["Si", 0.875, 0.375, 0.29], ["Si", 0.625, 0.625, 0.29], ["Si", 0.875, 0.875, 0.29], ["Si", 0.0, 0.0, 0.2485], ["Si", 0.25, 0.25, 0.2485], ["Si", 0.0, 0.5, 0.2485], ["Si", 0.25, 0.75, 0.2485], ["Si", 0.5, 0.0, 0.2485], ["Si", 0.75, 0.25, 0.2485], ["Si", 0.5, 0.5, 0.2485], ["Si", 0.75, 0.75, 0.2485], ["Si", 0.125, 0.375, 0.2071], ["Si", 0.375, 0.125, 0.2071], ["Si", 0.125, 0.875, 0.2071], ["Si", 0.375, 0.625, 0.2071], ["Si", 0.625, 0.375, 0.2071], ["Si", 0.875, 0.125, 0.2071], ["Si", 0.625, 0.875, 0.2071], ["Si", 0.875, 0.625, 0.2071], ["Si", 0.0, 0.25, 0.1657], ["Si", 0.25, 0.0, 0.1657], ["Si", 0.0, 0.75, 0.1657], ["Si", 0.25, 0.5, 0.1657], ["Si", 0.5, 0.25, 0.1657], ["Si", 0.75, 0.0, 0.1657], ["Si", 0.5, 0.75, 0.1657], ["Si", 0.75, 0.5, 0.1657], ["Si", 0.125, 0.125, 0.1243], ["Si", 0.375, 0.375, 0.1243], ["Si", 0.125, 0.625, 0.1243], ["Si", 0.375, 0.875, 0.1243], ["Si", 0.625, 0.125, 0.1243], ["Si", 0.875, 0.375, 0.1243], ["Si", 0.625, 0.625, 0.1243], ["Si", 0.875, 0.875, 0.1243], ["Si", 0.0105, 0.9937, 0.0814], ["Si", 0.2502, 0.2463, 0.084], ["Si", 0.0025, 0.5022, 0.0841], ["Si", 0.2485, 0.7498, 0.0817], ["Si", 0.5031, 0.9989, 0.0825], ["Si", 0.7518, 0.2483, 0.0815], ["Si", 0.5075, 0.4989, 0.0815], ["Si", 0.7472, 0.7505, 0.0821], ["Si", 0.1337, 0.3808, 0.0448], ["Si", 0.372, 0.1195, 0.0423], ["Si", 0.1306, 0.8677, 0.0346], ["Si", 0.3832, 0.6321, 0.0426], ["Si", 0.6309, 0.3729, 0.037], ["Si", 0.8893, 0.1257, 0.0428], ["Si", 0.6295, 0.8808, 0.0389], ["Si", 0.879, 0.6262, 0.0427], ["Si", 0.0014, 0.2694, 0.0034], ["Si", 0.2847, 0.9745, 0.9953], ["Si", 0.9698, 0.7664, 0.9963], ["Si", 0.2799, 0.4838, 0.0046], ["Si", 0.4719, 0.2633, 0.0014], ["Si", 0.7815, 0.9914, 0.0006], ["Si", 0.4908, 0.7661, 0.998], ["Si", 0.7948, 0.4755, 0.9998], ["O", 0.2521, 0.0311, 0.95], ["O", 0.8893, 0.362, 0.9906], ["O", 0.0019, 0.0761, 0.6226], ["O", 0.6128, 0.5802, 0.8579], ["O", 0.6017, 0.5089, 0.6355], ["O", 0.4714, 0.5887, 0.5387], ["O", 0.6717, 0.2347, 0.7951], ["Zr", 0.1184, 0.6132, 0.4946], ["O", 0.9442, 0.7238, 0.8622], ["O", 0.6363, 0.8002, 0.7215], ["O", 0.1948, 0.739, 0.4595], ["O", 0.6405, 0.3634, 0.9126], ["Ta", 0.1439, 0.147, 0.6571], ["O", 0.0027, 0.9429, 0.5476], ["O", 0.7306, 0.9945, 0.5152], ["O", 0.8331, 0.7045, 0.7828], ["Ta", 0.0995, 0.3594, 0.817], ["O", 0.0066, 0.5353, 0.4553], ["O", 0.8748, 0.8803, 0.9881], ["O", 0.2728, 0.0876, 0.6137], ["O", 0.4988, 0.8328, 0.5728], ["Zr", 0.8847, 0.8605, 0.5131], ["Zr", 0.3704, 0.3727, 0.4966], ["Zr", 0.841, 0.1194, 0.6526], ["O", 0.5137, 0.3429, 0.8375], ["O", 0.7315, 0.5261, 0.5605], ["Zr", 0.1421, 0.1628, 0.9111], ["O", 0.6259, 0.6261, 0.4286], ["Zr", 0.7088, 0.3617, 0.852], ["O", 0.8332, 0.4828, 0.8751], ["Ta", 0.9198, 0.607, 0.9064], ["O", 0.4891, 0.0646, 0.5769], ["O", 0.5445, 0.061, 0.8869], ["O", 0.1956, 0.2058, 0.7931], ["O", 0.0612, 0.2781, 0.8639], ["O", 0.7767, 0.8022, 0.5612], ["O", 0.3786, 0.3766, 0.9904], ["Zr", 0.9601, 0.9447, 0.8553], ["Zr", 0.7351, 0.7288, 0.8413], ["Zr", 0.8888, 0.5189, 0.767], ["O", 0.1057, 0.7581, 0.7606], ["Ta", 0.0003, 0.6309, 0.6692], ["Zr", 0.8797, 0.6183, 0.5747], ["Zr", 0.6512, 0.9451, 0.5693], ["O", 0.7439, 0.0467, 0.6082], ["O", 0.1263, 0.5402, 0.6414], ["O", 0.9999, 0.4822, 0.5666], ["O", 0.9812, 0.3183, 0.7739], ["Ta", 0.0964, 0.8677, 0.7179], ["O", 0.1957, 0.6161, 0.5525], ["Zr", 0.0363, 0.1299, 0.7626], ["Zr", 0.2527, 0.4898, 0.9056], ["O", 0.7414, 0.1826, 0.8677], ["Zr", 0.6478, 0.1739, 0.9227], ["O", 0.7835, 0.2954, 0.6583], ["O", 0.9574, 0.9639, 0.7397], ["O", 0.3036, 0.245, 0.4597], ["O", 0.7609, 0.812, 0.4573], ["O", 0.2421, 0.4851, 0.4852], ["Zr", 0.6468, 0.073, 0.8201], ["Zr", 0.6203, 0.5654, 0.9203], ["Ta", 0.7215, 0.4534, 0.6709], ["O", 0.2624, 0.4075, 0.8286], ["O", 0.5733, 0.7726, 0.8141], ["O", 0.2677, 0.3213, 0.5528], ["O", 0.3273, 0.7312, 0.7984], ["O", 0.3499, 0.5254, 0.607], ["Zr", 0.1456, 0.7097, 0.8192], ["O", 0.0631, 0.5166, 0.901], ["Zr", 0.4347, 0.6575, 0.8477], ["O", 0.5081, 0.1304, 0.7148], ["O", 0.7466, 0.7036, 0.9032], ["O", 0.3648, 0.7511, 0.6318], ["Zr", 0.354, 0.0945, 0.7554], ["O", 0.7404, 0.066, 0.96], ["Zr", 0.0763, 0.9029, 0.6008], ["O", 0.3666, 0.8718, 0.4259], ["O", 0.9575, 0.6934, 0.5209], ["Zr", 0.1665, 0.4468, 0.5879], ["Zr", 0.3536, 0.6888, 0.572], ["Zr", 0.7155, 0.0144, 0.456], ["O", 0.1503, 0.9519, 0.6648], ["O", 0.2864, 0.3041, 0.9], ["O", 0.4149, 0.6565, 0.7095], ["O", 0.4353, 0.9243, 0.7419], ["O", 0.1842, 0.0032, 0.747], ["O", 0.7535, 0.0078, 0.6919], ["Zr", 0.5638, 0.4808, 0.5744], ["Zr", 0.473, 0.7342, 0.7585], ["O", 0.5522, 0.6824, 0.9635], ["O", 0.2411, 0.86, 0.5777], ["O", 0.8539, 0.5554, 0.6418], ["O", 0.7702, 0.9154, 0.8442], ["O", 0.9947, 0.5349, 0.7156], ["O", 0.5209, 0.947, 0.6558], ["Zr", 0.8052, 0.8483, 0.7431], ["O", 0.4898, 0.4447, 0.4572], ["O", 0.987, 0.7005, 0.9527], ["O", 0.5014, 0.1868, 0.9602], ["O", 0.0111, 0.1667, 0.696], ["O", 0.1169, 0.1184, 0.4304], ["O", 0.0121, 0.04, 0.902], ["O", 0.7233, 0.1929, 0.4483], ["O", 0.1566, 0.7232, 0.6847], ["O", 0.418, 0.8163, 0.8817], ["O", 0.4609, 0.277, 0.6381], ["Zr", 0.5625, 0.3937, 0.7732], ["O", 0.504, 0.3249, 0.5476], ["O", 0.9896, 0.7444, 0.6142], ["O", 0.432, 0.5486, 0.9028], ["O", 0.9562, 0.0712, 0.8115], ["O", 0.9331, 0.7813, 0.6973], ["O", 0.9247, 0.9814, 0.4571], ["O", 0.6903, 0.9845, 0.7671], ["O", 0.285, 0.0847, 0.873], ["Ta", 0.4204, 0.3016, 0.6944], ["O", 0.4937, 0.5568, 0.7853], ["Zr", 0.3565, 0.2482, 0.8423], ["O", 0.2483, 0.6278, 0.8629], ["Zr", 0.3924, 0.9727, 0.9056], ["Ta", 0.5819, 0.9737, 0.7075], ["O", 0.5803, 0.3781, 0.708], ["O", 0.8679, 0.3708, 0.4238], ["O", 0.7402, 0.4554, 0.7967], ["Zr", 0.391, 0.2185, 0.5866], ["O", 0.2267, 0.5406, 0.9632], ["O", 0.5349, 0.0157, 0.4535], ["O", 0.3205, 0.433, 0.6896], ["O", 0.3978, 0.8778, 0.977], ["O", 0.1541, 0.2932, 0.6283], ["O", 0.119, 0.8744, 0.8387], ["O", 0.7837, 0.5379, 0.9549], ["O", 0.0751, 0.2275, 0.9631], ["O", 0.4508, 0.0985, 0.8086], ["Zr", 0.3869, 0.9338, 0.6127], ["O", 0.2793, 0.1761, 0.6969], ["Zr", 0.304, 0.6089, 0.6659], ["O", 0.0422, 0.5298, 0.8079], ["O", 0.4072, 0.2921, 0.7571], ["O", 0.7585, 0.5302, 0.7199]]}, "structure_after_r2scan": {"lattice_angstrom": [[10.88, 0.0, 0.0], [0.0, 10.88, 0.0], [0.0, 0.0, 32.83]], "sites_fractional": [["Si", 0.0075, 0.0243, 0.4168], ["Si", 0.2263, 0.217, 0.4181], ["Si", 0.967, 0.477, 0.4108], ["Si", 0.2582, 0.7749, 0.415], ["Si", 0.4668, 0.9739, 0.4112], ["Si", 0.7686, 0.2711, 0.4083], ["Si", 0.5251, 0.52, 0.4149], ["Si", 0.7229, 0.7326, 0.4145], ["Si", 0.1261, 0.3712, 0.377], ["Si", 0.3658, 0.1228, 0.3729], ["Si", 0.1149, 0.8788, 0.3748], ["Si", 0.3692, 0.6233, 0.3772], ["Si", 0.6211, 0.3783, 0.3714], ["Si", 0.8765, 0.1262, 0.3701], ["Si", 0.6198, 0.8736, 0.3715], ["Si", 0.8673, 0.627, 0.3725], ["Si", 0.0052, 0.2526, 0.331], ["Si", 0.2444, 0.997, 0.3311], ["Si", 0.9973, 0.7498, 0.3321], ["Si", 0.2488, 0.4975, 0.3336], ["Si", 0.4963, 0.2478, 0.332], ["Si", 0.7488, 0.9985, 0.331], ["Si", 0.4931, 0.744, 0.3317], ["Si", 0.7478, 0.5003, 0.3301], ["Si", 0.125, 0.125, 0.29], ["Si", 0.375, 0.375, 0.29], ["Si", 0.125, 0.625, 0.29], ["Si", 0.375, 0.875, 0.29], ["Si", 0.625, 0.125, 0.29], ["Si", 0.875, 0.375, 0.29], ["Si", 0.625, 0.625, 0.29], ["Si", 0.875, 0.875, 0.29], ["Si", 0.0, 0.0, 0.2485], ["Si", 0.25, 0.25, 0.2485], ["Si", 0.0, 0.5, 0.2485], ["Si", 0.25, 0.75, 0.2485], ["Si", 0.5, 0.0, 0.2485], ["Si", 0.75, 0.25, 0.2485], ["Si", 0.5, 0.5, 0.2485], ["Si", 0.75, 0.75, 0.2485], ["Si", 0.125, 0.375, 0.2071], ["Si", 0.375, 0.125, 0.2071], ["Si", 0.125, 0.875, 0.2071], ["Si", 0.375, 0.625, 0.2071], ["Si", 0.625, 0.375, 0.2071], ["Si", 0.875, 0.125, 0.2071], ["Si", 0.625, 0.875, 0.2071], ["Si", 0.875, 0.625, 0.2071], ["Si", 0.0, 0.25, 0.1657], ["Si", 0.25, 0.0, 0.1657], ["Si", 0.0, 0.75, 0.1657], ["Si", 0.25, 0.5, 0.1657], ["Si", 0.5, 0.25, 0.1657], ["Si", 0.75, 0.0, 0.1657], ["Si", 0.5, 0.75, 0.1657], ["Si", 0.75, 0.5, 0.1657], ["Si", 0.125, 0.125, 0.1243], ["Si", 0.375, 0.375, 0.1243], ["Si", 0.125, 0.625, 0.1243], ["Si", 0.375, 0.875, 0.1243], ["Si", 0.625, 0.125, 0.1243], ["Si", 0.875, 0.375, 0.1243], ["Si", 0.625, 0.625, 0.1243], ["Si", 0.875, 0.875, 0.1243], ["Si", 0.0087, 0.9951, 0.082], ["Si", 0.2496, 0.2474, 0.0844], ["Si", 0.0025, 0.5026, 0.0843], ["Si", 0.2488, 0.7487, 0.0819], ["Si", 0.5033, 0.9991, 0.0832], ["Si", 0.7504, 0.2498, 0.0814], ["Si", 0.507, 0.4976, 0.0809], ["Si", 0.7473, 0.751, 0.0825], ["Si", 0.1322, 0.3799, 0.0448], ["Si", 0.3724, 0.1204, 0.0435], ["Si", 0.128, 0.8686, 0.0358], ["Si", 0.3817, 0.63, 0.042], ["Si", 0.6289, 0.3711, 0.0349], ["Si", 0.8875, 0.1271, 0.0433], ["Si", 0.6297, 0.8825, 0.0397], ["Si", 0.8784, 0.6271, 0.043], ["Si", 0.9969, 0.2714, 0.004], ["Si", 0.2808, 0.9783, 0.9985], ["Si", 0.9681, 0.7697, 0.9976], ["Si", 0.2791, 0.479, 0.0046], ["Si", 0.4689, 0.2563, 0.9992], ["Si", 0.7803, 0.9934, 0.0015], ["Si", 0.4896, 0.7702, 0.9998], ["Si", 0.794, 0.4787, 1.0], ["O", 0.2502, 0.0425, 0.9538], ["O", 0.8867, 0.3646, 0.9895], ["O", 0.9948, 0.0691, 0.6218], ["O", 0.601, 0.591, 0.8591], ["O", 0.5969, 0.502, 0.636], ["O", 0.4557, 0.5718, 0.5368], ["O", 0.673, 0.2412, 0.7941], ["Zr", 0.114, 0.6157, 0.492], ["O", 0.9451, 0.7327, 0.8623], ["O", 0.6333, 0.7976, 0.7231], ["O", 0.1931, 0.7434, 0.4588], ["O", 0.6407, 0.373, 0.9155], ["Ta", 0.1359, 0.1461, 0.657], ["O", 0.9965, 0.9356, 0.5462], ["O", 0.726, 0.9902, 0.5128], ["O", 0.8324, 0.7052, 0.7815], ["Ta", 0.1038, 0.3614, 0.8179], ["O", 0.0016, 0.5434, 0.4528], ["O", 0.8728, 0.8825, 0.9879], ["O", 0.2627, 0.0834, 0.6128], ["O", 0.4891, 0.826, 0.5699], ["Zr", 0.8781, 0.856, 0.5098], ["Zr", 0.368, 0.3806, 0.4956], ["Zr", 0.8319, 0.1069, 0.6497], ["O", 0.5143, 0.347, 0.8417], ["O", 0.7161, 0.5218, 0.562], ["Zr", 0.1428, 0.1681, 0.9126], ["O", 0.6243, 0.6271, 0.4281], ["Zr", 0.6985, 0.3742, 0.8522], ["O", 0.819, 0.503, 0.876], ["Ta", 0.9191, 0.6174, 0.9072], ["O", 0.4812, 0.0579, 0.576], ["O", 0.5545, 0.076, 0.8855], ["O", 0.1982, 0.2169, 0.7933], ["O", 0.0619, 0.2816, 0.8644], ["O", 0.7661, 0.7954, 0.5579], ["O", 0.3757, 0.3707, 0.9887], ["Zr", 0.9613, 0.9496, 0.853], ["Zr", 0.7336, 0.7272, 0.8414], ["Zr", 0.8955, 0.5173, 0.7678], ["O", 0.1239, 0.7569, 0.7583], ["Ta", 0.9911, 0.641, 0.667], ["Zr", 0.866, 0.6163, 0.5723], ["Zr", 0.642, 0.937, 0.5653], ["O", 0.7359, 0.0296, 0.6068], ["O", 0.1177, 0.5417, 0.6419], ["O", 0.9878, 0.4802, 0.5684], ["O", 0.9852, 0.3273, 0.7733], ["Ta", 0.0942, 0.8715, 0.7185], ["O", 0.185, 0.6132, 0.5517], ["Zr", 0.0361, 0.1355, 0.7622], ["Zr", 0.2492, 0.4998, 0.906], ["O", 0.7443, 0.197, 0.8679], ["Zr", 0.6566, 0.1863, 0.9234], ["O", 0.7812, 0.2862, 0.648], ["O", 0.9575, 0.9639, 0.7438], ["O", 0.3015, 0.2495, 0.4595], ["O", 0.763, 0.8099, 0.4554], ["O", 0.2362, 0.4885, 0.4823], ["Zr", 0.646, 0.0804, 0.8213], ["Zr", 0.6214, 0.5744, 0.9217], ["Ta", 0.7237, 0.4376, 0.6665], ["O", 0.262, 0.4191, 0.8321], ["O", 0.5686, 0.7777, 0.8163], ["O", 0.2575, 0.325, 0.552], ["O", 0.334, 0.715, 0.8021], ["O", 0.3425, 0.5247, 0.6062], ["Zr", 0.1464, 0.71, 0.8189], ["O", 0.057, 0.5218, 0.8997], ["Zr", 0.4289, 0.6921, 0.8571], ["O", 0.4948, 0.1245, 0.71], ["O", 0.7437, 0.7164, 0.903], ["O", 0.3615, 0.7465, 0.6294], ["Zr", 0.357, 0.0989, 0.7561], ["O", 0.7387, 0.0702, 0.961], ["Zr", 0.0679, 0.9006, 0.5989], ["O", 0.3678, 0.8719, 0.4264], ["O", 0.9482, 0.6881, 0.5195], ["Zr", 0.1558, 0.4461, 0.5879], ["Zr", 0.3456, 0.6834, 0.5701], ["Zr", 0.7145, 0.0161, 0.453], ["O", 0.1473, 0.9557, 0.6662], ["O", 0.2833, 0.3132, 0.9016], ["O", 0.3771, 0.6906, 0.7118], ["O", 0.4371, 0.9287, 0.7456], ["O", 0.183, 0.0111, 0.7473], ["O", 0.746, 0.0035, 0.6921], ["Zr", 0.5483, 0.4712, 0.5756], ["Zr", 0.4752, 0.7259, 0.7599], ["O", 0.5534, 0.6909, 0.9643], ["O", 0.2332, 0.8555, 0.5778], ["O", 0.8433, 0.5563, 0.6426], ["O", 0.7721, 0.9181, 0.8401], ["O", 0.9804, 0.549, 0.7146], ["O", 0.511, 0.9334, 0.6562], ["Zr", 0.7996, 0.8565, 0.7453], ["O", 0.4866, 0.4471, 0.4556], ["O", 0.9892, 0.7067, 0.9533], ["O", 0.4934, 0.1742, 0.9571], ["O", 0.0023, 0.1633, 0.6956], ["O", 0.116, 0.1201, 0.4309], ["O", 0.0206, 0.0403, 0.8996], ["O", 0.7223, 0.1945, 0.4481], ["O", 0.144, 0.7316, 0.6804], ["O", 0.425, 0.8426, 0.8902], ["O", 0.4404, 0.2785, 0.6339], ["Zr", 0.5996, 0.3907, 0.7608], ["O", 0.4958, 0.318, 0.5463], ["O", 0.9731, 0.7443, 0.6128], ["O", 0.427, 0.5618, 0.9058], ["O", 0.9558, 0.0868, 0.8118], ["O", 0.9289, 0.7903, 0.6979], ["O", 0.9256, 0.9802, 0.4566], ["O", 0.6819, 0.9918, 0.7671], ["O", 0.2957, 0.0948, 0.8772], ["Ta", 0.4104, 0.3022, 0.6922], ["O", 0.5269, 0.5515, 0.7674], ["Zr", 0.3611, 0.2581, 0.8449], ["O", 0.2412, 0.6543, 0.8688], ["Zr", 0.4059, 0.0026, 0.9144], ["Ta", 0.5725, 0.9685, 0.7072], ["O", 0.5818, 0.3542, 0.6982], ["O", 0.8683, 0.3712, 0.4241], ["O", 0.7464, 0.4641, 0.7994], ["Zr", 0.3773, 0.2121, 0.5833], ["O", 0.2194, 0.5363, 0.964], ["O", 0.5344, 0.0188, 0.4528], ["O", 0.3247, 0.4441, 0.6899], ["O", 0.3959, 0.8845, 0.9804], ["O", 0.1403, 0.2906, 0.6272], ["O", 0.1148, 0.8806, 0.8314], ["O", 0.7854, 0.5478, 0.9556], ["O", 0.067, 0.2286, 0.9629], ["O", 0.4511, 0.109, 0.809], ["Zr", 0.381, 0.9296, 0.6116], ["O", 0.2674, 0.1844, 0.6964], ["Zr", 0.2938, 0.6159, 0.6662], ["O", 0.0456, 0.5345, 0.8078], ["O", 0.4208, 0.2956, 0.7531], ["O", 0.7562, 0.4696, 0.7229]]}, "definitions": "The barrier for holes is the channel's valence edge less the insulator's, and that for electrons is the insulator's conduction edge less the channel's. By our own rule, the glass's valence edge passes over one filled level for every 20 anions, which in oxides usually puts it 0.2 to 0.7 eV under the highest, and with nitrogen can put it further. Its conduction edge passes over up to as many empty levels that are spread over fewer than ten atoms.", "run_times": ["r²SCAN and HSE06 on the channel's crystal in our DFT code (8 atoms): 26 s on 16 vCPUs (Intel Xeon).", "melt, quench and vibrations of the glass with PET-MAD, 6 runs (93 atoms): 1,764 to 1,951 s each on 4 vCPUs (AMD EPYC).", "r²SCAN relaxation of the glass in our DFT code, 6 runs (93 atoms): 109 to 373 s each on 16 vCPUs (AMD EPYC, Intel Xeon).", "levels of the glass in our DFT code, once with HSE06 and twice with dielectric-dependent PBE0, 6 runs (93 atoms): 173 to 375 s each on 16 vCPUs (AMD EPYC).", "melt and quench of the insulator on the channel with PET-MAD, 10 runs (228 atoms): 620 to 1,123 s each on 16 vCPUs (AMD EPYC, Intel Xeon).", "r²SCAN relaxation of the stack in our DFT code, 10 runs (228 atoms): 136 to 507 s each on 16 vCPUs (AMD EPYC, Intel Xeon)."]}